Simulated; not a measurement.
{"formula": "K2BiScTe4", "space_group": "P2/m", "property": "spin–orbit splittings at the band edges", "method": {"name": "r²SCAN with spin–orbit coupling", "program": "dft", "known_error": "In our tests on 11 semiconductors with no atom heavier than tellurium, r²SCAN's split-off energies were typically 5% under the measured ones (in Carrier and Wei, arXiv:cond-mat/0403409), while its gaps are usually too narrow, and its spin splittings have had only one test against measurement (Sakano et al., arXiv:1205.3005)."}, "notes": ["The bands, and so the gap, were made self-consistent with spin–orbit coupling, with no atom moved.", "The crystal has an inversion, which with time reversal keeps every level twofold, so no band's spins are split.", "Coordinates of k are in the reciprocal axes of the conventional cell.", "The remaining notes are on the crystal's structure and ground state.", "Without spin–orbit coupling, the gap in r²SCAN+rVV10 of a compound of Pb, Bi or Po can be far wider than the real one, as it is in PbTe and Bi₂Te₃.", "With spin–orbit coupling a gap in r²SCAN+rVV10 is usually too narrow, so it needn't be nearer the real one than the gap without."], "structure": {"cell": {"a": 7.704, "b": 4.4, "c": 8.467, "beta": 107.2}, "sites": [["K", "1a", 0, 0, 0], ["K", "1e", 0.5, 0.5, 0], ["Bi", "1f", 0, 0.5, 0.5], ["Sc", "1g", 0.5, 0, 0.5], ["Te", "2m", 0.252, 0, 0.7097], ["Te", "2n", 0.2792, 0.5, 0.2975]], "relaxed_in": "r²SCAN+rVV10", "starting_structure": "a calculated one from the Alexandria database"}, "values": {"r²SCAN_gap_without_the_coupling_eV": 1.76, "r²SCAN_gap_with_the_coupling_eV": 1.17, "valence_top_at": "zone-boundary point k = (0.5, 0, 0)", "conduction_bottom_at": "zone-boundary point k = (0.5, 0, 0)", "valence_spin_splitting_meV": 0, "valence_spin_splitting_coefficient_α_eV_Å": 0, "conduction_spin_splitting_meV": 0, "conduction_spin_splitting_coefficient_α_eV_Å": 0}, "ground_state": {"method": "r²SCAN+rVV10", "program": "dft", "energy_above_hull_meV_per_atom": 8, "magnetic_order": "none"}, "notes_on_the_results": {"notes": ["Without the coupling, the valence edge at the zone-boundary point k = (0.5, 0, 0) has three levels within 450 meV. With it, the second pair of levels there lies 211 meV lower than the first, and the third 859 meV lower. The closest fit to one threefold level has a split-off energy of 651 meV. That doesn't count as a value, since levels so far apart may be unrelated, and fit by chance.", "Without the coupling, the conduction edge isn't a threefold level that lies clear of the other bands, so it gets no split-off energy."]}, "run_times": {"this_property": ["r²SCAN single point, 2 runs (8 atoms): 7 s (36 k-points) and 20 s (140 k-points) on 4 vCPUs (Intel Xeon).", "r²SCAN single point with band energies, 3 runs (8 atoms, 36 k-points): from 16 s (bands at 29 k-points) to 24 s (bands at 97 k-points) on 4 vCPUs (Intel Xeon), summing to 57 s.", "r²SCAN+SOC single point with band energies (8 atoms, 36 k-points, with a search for the band edges over many further k-points): 18 s on 16 vCPUs (Intel Xeon).", "Together these used 10 vCPU-minutes."]}}